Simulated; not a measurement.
{"formula": "Ba2SnF8", "space_group": "C2/m", "property": "surface energy and band edges", "of": {"face": "(0 1 0)", "termination": "2 F, with Ba2SnF4 at 1.37 Å beneath it as cut"}, "method": {"name": "r²SCAN on a slab, with HSE06 for the band edges that are marked so", "program": "dft", "known_error": "In our tests on ten faces, ionisation energies were on average 0.4 eV off in HSE06 and 0.8 in r²SCAN, and up to 1.1 and 1.7 too low (MgO), and seven faces' affinities 0.3 and 0.4 eV off on average, and up to 0.9 and 1.2; the surface energy is untested."}, "notes": ["The cut breaks 8.0 Ba–F (2.72 Å) bonds per nm², for the two new faces together.", "The slab is bare and stoichiometric. A learned potential (PET-OMat) chose its cut and starting positions, from which r²SCAN relaxed it, with its middle held. A reconstruction may have been missed.", "The values leave out spin–orbit coupling.", "The remaining notes are on the crystal's structure and ground state.", "The gap of a halide in r²SCAN is typically 25 to 35% too narrow, by our tests."], "structure": {"cell": {"a": 10.735, "b": 8.048, "c": 4.952, "beta": 109.13}, "sites": [["Ba", "4i", 0.3363, 0, 0.6409], ["Sn", "2a", 0, 0, 0], ["F", "4i", 0.1121, 0, 0.7611], ["F", "4i", 0.4111, 0, 0.1928], ["F", "8j", 0.1197, 0.1707, 0.2442]], "relaxed_in": "r²SCAN", "starting_structure": "a calculated one from the Alexandria database", "slab": {"atoms": 55, "thickness_A": 20.1, "surface_cell": {"a": 4.95, "b": 10.24, "gamma": 98.0}}}, "values": {"surface_energy_J_per_m2": 0.23, "ionisation_energy_eV": 8.03, "electron_affinity_eV": 2.63, "ionisation_energy_hse06_eV": 9.05, "electron_affinity_hse06_eV": 2.33, "gap_at_face_eV": 5.4, "tensile_surface_stress_averaged_over_directions_N_per_m": 0.4, "outer_atoms_move_out_from_slab_middle_A": {"F": -0.12}}, "ground_state": {"method": "r²SCAN", "program": "dft", "energy_above_hull_meV_per_atom": 35, "magnetic_order": "none"}, "run_times": {"this_property": ["The learned potential PET-OMat, first guess at the structure, which DFT may not use (11 atoms): 9 s on 4 vCPUs (AMD EPYC).", "The learned potential PET-OMat, screening and relaxations of candidate slabs, 3 runs (at most 128 atoms): from 49 s (1 face) to 5.4 min (12 faces) on 16 vCPUs, summing to 7.2 min.", "r²SCAN relaxation in a fixed cell, 6 runs (cell with vacuum): from 14 s (22 atoms, 12 k-points, 7 steps) to 35 s (55 atoms, 9 k-points, 6 steps) on 16 vCPUs (Intel Xeon), summing to 2.4 min.", "r²SCAN single point, 8 runs: from 9 s (11 atoms, 54 k-points) to 44 s (33 atoms, 9 k-points, cell with vacuum) on 4 vCPUs (Intel Xeon), summing to 3.4 min.", "r²SCAN single point, 4 runs (cell with vacuum): from 9 s (22 atoms, 15 k-points) to 29 s (33 atoms, 15 k-points) on 16 vCPUs (Intel Xeon), summing to 81 s.", "r²SCAN single point with band energies, 3 runs (cell with vacuum): from 36 s (55 atoms, 9 k-points, bands at 13 k-points) to 56 s (33 atoms, 15 k-points, bands at 29 k-points) on 16 vCPUs (Intel Xeon), summing to 2.2 min.", "r²SCAN single point with band energies, 2 runs (11 atoms, 36 k-points, bands at 1 k-point): 8 to 9 s each on 4 vCPUs (Intel Xeon).", "HSE06 single point with band energies (11 atoms, 36 k-points, bands at 1 k-point): 12 s on 16 vCPUs (Intel Xeon).", "HSE06 single point, 3 runs (cell with vacuum): from 28 s (22 atoms, 6 k-points) to 56 s (33 atoms, 6 k-points) on 16 vCPUs (Intel Xeon), summing to 1.9 min.", "Together these used 4.3 vCPU-hours.", "These runs were for 3 cuts of its faces together."]}}